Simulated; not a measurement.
{"formula": "Zr4NiIr", "space_group": "I422", "property": "relaxed structure and formation energy", "method": {"name": "r²SCAN", "program": "dft", "known_error": "On alloys and other crystals with few anions or none in our tests, it missed measured formation enthalpies by 0.05 eV per atom and volumes by 1.5% on average. Its competing phases and elements may have used any of our builds. Put on one zero, their energies agreed within 0.13 meV per atom in nine of ten, but about one magnetic run in fifty ended in another state."}, "notes": ["A learned potential took the relaxation's first steps, and DFT finished it. No distortion of lower symmetry was looked for, except any that an order of spins or orbitals brings, so the crystal may be unstable against one.", "The values with spin–orbit coupling rest on a further run, with no atom moved. All the others leave it out.", "The hull is built from a list of measured and predicted phases of these elements, in the same method. Most of those were relaxed by a learned potential and then loosely by DFT, which in a few left the potential's cell as it was.", "In our tests the cohesive energies of 22 transition metals missed by 0.4 eV per atom on average, and a compound carries its elements' errors in proportion.", "The states at the Fermi level are averaged over about 0.1 eV.", "The formation energy is relative to ω-Zr (lower in r²SCAN than its usual form), ferromagnetic fcc Ni and fcc Ir.", "Our list of phases has no other structure of this formula, so none was compared."], "structure": {"cell": {"a": 6.506, "c": 5.45}, "sites": [["Zr", "8j", 0.3342, 0.8342, 0.25], ["Ni", "2a", 0, 0, 0], ["Ir", "2b", 0, 0, 0.5]], "relaxed_in": "r²SCAN", "before_relaxation": {"source": "a calculated one, made by putting other elements into a structure from the Materials Project or the Crystallography Open Database and relaxing it with the learned potential PET-OMat", "space_group": "I422", "cell": {"a": 6.527, "c": 5.481}, "sites": [["Zr", "8j", 0.3336, 0.8336, 0.25], ["Ni", "2a", 0, 0, 0], ["Ir", "2b", 0, 0, 0.5]]}}, "values": {"formation_energy_eV_per_atom": -0.517, "energy_above_hull_meV_per_atom": 18, "cohesive_energy_eV_per_atom": 6.27, "band_gap_eV": 0.0, "states_at_fermi_level_per_eV_per_atom": 1.2, "unenhanced_sommerfeld_coefficient_mJ_per_K2_per_mol_of_atoms": 2.83, "density_g_per_cm3": 8.86, "volume_Å3_per_atom": 19.23, "magnetic_order": "none", "formation_energy_with_spin_orbit_eV_per_atom": -0.518, "band_gap_with_spin_orbit_eV": 0.0, "states_at_fermi_level_with_spin_orbit_per_eV_per_atom": 1.2, "dimensions_of_bonding": 3, "is_polar": false, "nearest_neighbours_Å": {"Ni–Ir": 2.72, "Zr–Ir": 2.78}, "neighbours": {"Zr": "2 Ir at 2.78 Å, 2 Ni at 2.78 Å and 11 Zr at 3.05 to 3.48 Å", "Ni": "2 Ir at 2.72 Å and 8 Zr at 2.78 Å", "Ir": "2 Ni at 2.72 Å and 8 Zr at 2.78 Å"}, "lowest_mixture_of_other_formulas": [{"formula": "Zr2Ir", "space_group": "Pnma", "share_of_atoms": 0.5, "formation_energy_eV_per_atom": -0.765, "structure_is_from": "Alexandria"}, {"formula": "Zr2Ni", "space_group": "I4/mcm", "share_of_atoms": 0.5, "formation_energy_eV_per_atom": -0.305, "structure_is_from": "the Materials Project"}], "energy_above_that_mixture_meV_per_atom": 18}, "notes_on_the_results": {"notes": ["The relaxed crystal is itself among the listed phases, one from Alexandria.", "No lower state came from starting with parallel or opposed spins."]}, "run_times": {"relaxation_and_ground_state": ["r²SCAN single point, 11 runs (6 atoms): from 5 s (7×7×7 k-mesh, light settings) to 44 s (7×7×7 k-mesh, spin-polarised, light settings) on 4 vCPUs, summing to 2.7 min.", "r²SCAN relaxation (6 atoms, 7×7×7 k-mesh, 4 steps): 7 s on 4 vCPUs (AMD EPYC 9R45).", "r²SCAN single point with band energies (6 atoms, 360 k-points, bands at 163 k-points): 37 s on 4 vCPUs (Intel Xeon Platinum 8175M).", "r²SCAN single point with density of states (6 atoms, 192 k-points, 1,536-point k-mesh for the density of states): 11 s on 4 vCPUs (Intel Xeon 6975P-C).", "r²SCAN+SOC single point with density of states (6 atoms, 192 k-points, 1,536-point k-mesh for the density of states): 89 s on 4 vCPUs (Intel Xeon Platinum 8488C).", "Together these used 21 vCPU-minutes."]}}